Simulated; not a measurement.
{"material": "amorphous La₆₄Si₁₈Zr₁₈ oxide", "family": "amorphous high-κ oxides", "design": {"base": "La", "second": "Si", "second_percent": 18, "third": "Zr", "third_percent": 18, "fourth": null, "fourth_percent": 0, "nitrogen": 0}, "nominal_atomic_percent": {"La": 23.88, "O": 62.69, "Si": 6.72, "Zr": 6.72}, "method": "The learned potential PET-MAD-S 1.6 cooled 6 melts of about 100 atoms (starting temperature 3400 to 4200 K) at 75 to 93 K/ps, with its pressure corrected to DFT's, to 45% of their starting temperature, and then to 300 K in a few ps. r²SCAN+rVV10 then relaxed each glass's atoms and volume at 0 K. Springs kept the hot anions from pairing. So fast a quench leaves more disorder than a real glass has, and the composition may really crystallise or unmix. VASP then calculated the cells in r²SCAN+rVV10 at one k-point, without spin. A cell counts as relaxed if no force is over 0.15 eV/Å. A learned potential proposes how the ions follow a strain or a field, and directions in which it slides are pinned. That can leave one cell's modulus a fifth too high. The moduli are Voigt's averages, an upper bound. Neighbours are counted within 1.32 times the cation's usual distance to its three nearest anions, and their means are over the cations. The mean bond length averages each kind of bond's median. The formation energy is from the elements' crystals and molecules, whose runs had their own cutoff and k-meshes, with no correction. The electrons' responses are plain r²SCAN's. The spectrum is of independent electrons on a finer mesh, with the empty bands raised by HSE06's shift. Tauc's line is fitted where α is 30,000 to 200,000 per cm, and no gap is given where it ends well below the cells' lowest transitions. The index is at 633 nm, from ε∞ in a finite field, with that spectrum's dispersion.", "check_against_measurements": {"summary": "Against measurements on dense films and bulk glasses of oxides and oxynitrides, this method's mean error, and its root-mean-square error in a change, were: density 1% low and 5% (45 cases); Young's modulus 18% low and 21% (29 cases); index 1% high and 3% (34 cases); dielectric constant κ 3% low and 37% (76 cases); Tauc gap 13% low and 23% (31 cases, and 1 with no value). Over amorphous materials of all sorts, they were 1% high and 2% for 50 bond lengths, and 1% high and 13% for 53 coordination numbers. No formation energy or thermal conductivity was compared.", "properties": {"density": {"bar": "met", "least_change_taken_as_resolved": "12%"}, "Young's modulus": {"bar": "missed, with an error in a change of 21% (23% among films), against a bar of 11% and 64% for predicting no change", "least_change_taken_as_resolved": "26%"}, "refractive index": {"bar": "missed, with an error in a change of 4.1% among films, against a bar of 3.5% and 19% for predicting no change", "least_change_taken_as_resolved": "7%"}, "dielectric constant κ": {"bar": "missed, with an error in a change of 37% (45% among films), against a bar of 15% and 90% for predicting no change", "least_change_taken_as_resolved": "57%"}, "Tauc gap": {"bar": "missed, with an error in a change of 23%, against a bar of 9% and 39% for predicting no change", "least_change_taken_as_resolved": "26%"}, "mean bond length": {"bar": "missed, with an error in a change of 2.7% among films, against a bar of 2% and 22% for predicting no change", "least_change_taken_as_resolved": "4%"}, "mean coordination number": {"bar": "missed, with an error in a change of 13% (15% among films), against a bar of 10% and 69% for predicting no change", "least_change_taken_as_resolved": "17%"}}}, "known_limit": "In the comparison with measurements, five of nine films with much La or Zr had a calculated κ of 1.6 to 1.8 times the measured one, though two of LaLuO₃ had a third too little. So a rise in κ that comes from adding either may not be real.", "density_g_per_cm3": {"mean": 5.563, "standard_error": 0.045, "cells": 6}, "youngs_modulus_gpa": {"mean": 82.365, "standard_error": 3.013, "cells": 6}, "refractive_index": {"mean": 1.995, "standard_error": 0.01, "cells": 4}, "static_dielectric_constant": {"mean": 21.387, "standard_error": 0.535, "cells": 4}, "tauc_gap_ev": {"mean": 5.324, "standard_error": 0.039, "cells": 4}, "mean_coordination": {"mean": 6.253, "standard_error": 0.069, "cells": 6}, "mean_bond_length_angstrom": {"mean": 2.326, "standard_error": 0.006, "cells": 6}, "formation_energy_ev_per_atom": {"mean": -3.619, "standard_error": 0.005, "cells": 6}, "reuss_lower_bound_on_youngs_modulus_gpa": 72.677, "neighbours": {"La": {"O": {"number": 6.979, "median_distance_angstrom": 2.49}}, "O": {"La": {"number": 2.659, "median_distance_angstrom": 2.49}, "Si": {"number": 0.423, "median_distance_angstrom": 1.636}, "Zr": {"number": 0.64, "median_distance_angstrom": 2.101}}, "Si": {"O": {"number": 4.0, "median_distance_angstrom": 1.636}}, "Zr": {"O": {"number": 5.902, "median_distance_angstrom": 2.101}}}, "spectrum": {"note": "Near and below the gap it includes the defect states that so fast a quench leaves.", "photon_energy_ev": [4.3, 4.8, 5.3, 5.8, 6.3, 6.8, 7.3, 7.8, 8.3], "epsilon_2": [0.0, 0.006, 0.031, 0.321, 1.18, 2.828, 4.172, 4.297, 4.187]}, "notes_on_the_results": {"remarks": ["HSE06's highest filled and lowest empty levels at Γ, which may be a defect's, lie 4.63, 4.92, 5.25, 5.29 eV apart in the cells. It puts the six levels on each side of the gap 1.14 eV further apart, on average, than r²SCAN does.", "Tauc's line is fitted to the cells' mean r²SCAN spectrum of independent electrons, raised by that much, where α is 30,000 to 200,000 cm⁻¹. α first reaches 10,000 cm⁻¹ at 5.50 eV and 100,000 cm⁻¹ at 6.15 eV.", "The cells' own indices are 1.969, 2.016, 1.996, 2.000, and those cells' mean density is 5.568 g/cm³."]}, "run_times": ["melt and quench on the learned potential PET-MAD-S 1.6 (with VASP's single points, to correct its pressure), 6 runs (99 to 102 atoms): 3,969 to 7,747 s each on 4 vCPUs (AMD EPYC, Intel Xeon).", "r²SCAN+rVV10 relaxation in VASP, 6 runs (99 to 102 atoms): 460 to 2,014 s each on 16 vCPUs (AMD EPYC, Intel Xeon).", "r²SCAN response to a field in VASP, 4 runs (99 to 102 atoms): 2,842 to 5,243 s each on 16 vCPUs (AMD EPYC, Intel Xeon).", "r²SCAN+rVV10 force constants in VASP, 4 runs (99 to 102 atoms): 1,135 to 3,168 s each on 16 vCPUs (AMD EPYC).", "r²SCAN+rVV10 elastic constants in VASP, 6 runs (99 to 102 atoms): 1,913 to 5,215 s each on 16 vCPUs (AMD EPYC, Intel Xeon).", "HSE06 levels in VASP, 4 runs (99 to 102 atoms): 442 to 723 s each on 16 vCPUs (AMD EPYC, Intel Xeon).", "r²SCAN optical spectrum in VASP, 4 runs (99 to 102 atoms): 1,333 to 1,672 s each on 16 vCPUs (AMD EPYC, Intel Xeon)."]}